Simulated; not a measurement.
{"material": "amorphous SiO₂/largely crystalline HfO₂ with an oxide layer of 50% Mg and 50% Tm, at 3.6×10¹⁴ cations/cm²", "family": "thinner and thicker dipole layers between amorphous silica and largely crystalline hafnia", "design": {"dopant": "Mg", "codopant": "Tm", "share": 50, "cations": 4}, "added_cations_1e14_per_cm2": {"Mg": 1.81, "Tm": 1.81}, "method": "Learned potentials made this structure. NEP89 quenched the two films, and PET-MAD relaxed them, and then, with every mass set to 25 u, melted the middle of the stack at 5000 K, held it at 3200 K for 4.5 ps, cooled it to 1400 K in 9 ps and then to 100 K, and relaxed it. r²SCAN in our DFT code at 500 eV (PAW, Γ point, dipole correction) then relaxed it for up to 12 steps, towards 0.12 eV/Å. Atoms tagged 0 stayed where the potentials put them, and those tagged 2 moved as one body. The undoped stacks' and crystalline oxides' values were calculated beforehand in our DFT code, with the same PAW files. A threshold shift is the vacuum step of a blank, which is the same stack with a layer of HfO₂, less this stack's. The learned potential is poor for open 4f shells, so it melted Lu in place of Tm, and only the DFT relaxation tells the two apart. There Tm is trivalent, with its 4f electrons held in the core, so their levels are left out of the gap. The blank's layer has as many cations as this one. What HSE06 adds to the blank is taken from a blank with eight. No cell was tested for whether bonds still join the silica to the hafnia.", "check_against_measurements": "At this dose the method failed its check. With La, Al and Y, mean shifts from the blank were 0.165 V off, where predicting no shift gives 0.166, though the three came out in the measured order. From the stack with no layer, which wasn't the check's zero, they were 0.05 V off. The measured values were interpolated or scaled from other doses, and the other elements and quantities are unchecked at this one. Measured with Mg alone, in other stacks: −0.2 V (Ritzenthaler et al., ICICDT 2015) and −0.5 V (Sato et al., VLSI Symposium 2008), both at unknown doses. No measured shift was compared for Tm.", "limits": "There is no silicon channel, gate metal or fixed charge, and the layer was put at the interface by hand. The potentials have no explicit long-range electrostatics. PET-MAD's energies favour large dipoles more than r²SCAN's do, so it probably exaggerates differences between layers. The slab's free faces can set its gap. The melt's height is fixed by an assumed volume for each oxide, which the added thickness mostly repeats.", "note": "This is one small glass. Its step scatters from glass to glass by 0.6 to 1.2 V, depending on the layer, so only the mean of many is a prediction. A state's shares are as our DFT code divides it among the atoms, and another division would give other shares.", "caution": "Some of these results are doubtful; see the notes after them.", "zero_of_the_shifts": "The blank only adds HfO₂ to HfO₂, which should shift nothing, yet its vacuum step lies 0.21 ± 0.05 V from that of the stack with no layer, for an unknown cause. So the zero of these shifts is unsure by about that much, and those from the blank were mostly more negative than the measured ones.", "threshold_shift_of_all_cells_V": {"mean": -0.26, "standard_error": 0.084, "cells": 127, "mean_from_the_stack_with_no_layer": -0.047}, "r2SCAN": {"vacuum_step_hafnia_less_silica_eV": -2.065, "slab_gap_eV": 2.976, "highest_filled_state_shares": {"O": 0.96, "Si": 0.03, "Hf": 0.01, "Mg": 0.0, "Tm": 0.0}, "lowest_empty_state_shares": {"O": 0.47, "Si": 0.0, "Hf": 0.53, "Mg": 0.0, "Tm": 0.0}, "threshold_shift_V": 0.466, "largest_force_left_eV_per_angstrom": 0.065, "dopants": {"Mg": {"effective_coordination_number": 3.66, "oxygen_bond_angstrom": 1.987, "share_of_its_oxygens_on_Si": 0.75, "share_of_its_oxygens_on_Hf": 0.25}, "Tm": {"effective_coordination_number": 5.62, "oxygen_bond_angstrom": 2.206, "share_of_its_oxygens_on_Si": 0.6, "share_of_its_oxygens_on_Hf": 0.8}}, "Si_O_Si_bridges": 39, "oxygens_on_one_Si": 18, "O_O_bonds": 0}, "structure_from_the_learned_potentials": {"cell_angstrom": [10.5, 10.5, 28.0], "elements": "O O Si O O Si O Si Si O O O Si O O O O O O O O O O Si O O O O O Si Si O Si Si O O O O Si O O O O Si Si O Si Si Si O O Si Si O Si O O O Si O O O Si O Si O O Si O O O Si O O Hf O O O Hf O Hf O O O O O O Hf O O Hf O O O O O Hf O Hf O Hf O Hf O Hf Hf O Hf Hf Hf O Hf O O Hf O O Hf O Hf O Hf O O O O O O O O Hf Hf O Hf O O O O Hf O Hf O O O O Mg O O O Tm Tm O Mg", "tags": "101110010000011110111100011001100101111000100010100000101101001000011010121221211211122112111121122211222212222121212122112212211112111222211212111111111", "positions_angstrom": [[5.953, 9.185, 11.166], [4.267, 9.809, 9.088], [2.1, 2.872, 10.968], [3.913, 4.163, 16.189], [0.618, 2.626, 11.843], [1.011, 0.326, 7.041], [6.202, 9.382, 7.168], [9.392, 2.122, 15.603], [4.406, 6.244, 7.51], [1.91, 1.123, 5.94], [3.037, 5.492, 7.9], [6.726, 3.792, 5.48], [10.164, 8.204, 6.928], [1.254, 6.818, 10.221], [8.082, 7.345, 14.211], [1.997, 9.321, 10.844], [9.048, 2.767, 17.143], [7.624, 4.59, 7.898], [8.401, 8.914, 11.861], [2.983, 4.519, 18.755], [4.661, 2.065, 14.187], [4.344, 0.336, 12.23], [8.337, 10.475, 8.158], [10.288, 6.881, 9.47], [7.386, 8.302, 9.207], [1.866, 3.802, 9.653], [7.038, 6.814, 11.66], [5.408, 3.419, 7.762], [9.9, 5.67, 8.464], [3.77, 0.779, 13.682], [5.927, 0.083, 11.923], [10.489, 1.35, 7.746], [3.357, 1.663, 6.466], [1.588, 7.783, 11.477], [8.288, 2.269, 6.827], [9.834, 4.958, 12.594], [2.923, 7.289, 12.284], [0.359, 7.796, 12.508], [7.25, 8.217, 10.874], [9.252, 4.658, 5.976], [2.946, 2.609, 7.747], [0.332, 9.541, 6.315], [6.623, 0.11, 13.418], [2.288, 4.052, 8.076], [7.985, 3.82, 6.508], [8.599, 2.178, 9.462], [7.556, 2.5, 10.668], [4.647, 9.438, 7.547], [2.724, 10.285, 9.669], [0.233, 6.815, 6.293], [1.908, 10.267, 8.265], [6.268, 4.406, 8.751], [8.918, 1.454, 8.065], [4.84, 5.424, 6.144], [2.685, 5.209, 15.976], [10.433, 8.205, 8.542], [2.324, 1.235, 10.461], [6.589, 3.735, 10.186], [7.622, 9.087, 7.822], [9.126, 6.866, 10.483], [4.16, 0.255, 6.694], [5.475, 5.844, 8.718], [9.81, 3.372, 12.677], [4.175, 7.852, 7.3], [10.364, 5.351, 6.932], [8.543, 8.26, 6.769], [1.026, 4.237, 7.075], [3.212, 7.159, 13.854], [4.77, 7.39, 14.3], [4.233, 2.712, 5.55], [6.572, 1.267, 11.019], [5.255, 3.833, 6.165], [2.728, 6.591, 16.885], [6.797, 0.835, 22.459], [4.218, 3.294, 17.931], [6.8, 4.335, 22.469], [1.546, 0.833, 22.46], [0.349, 0.833, 18.845], [2.841, 9.576, 22.091], [9.608, 9.252, 15.945], [9.688, 9.258, 17.863], [9.567, 2.583, 20.7], [8.127, 0.309, 18.245], [2.794, 5.622, 14.381], [2.692, 1.792, 17.902], [9.238, 7.835, 22.512], [6.845, 6.082, 20.508], [6.571, 6.24, 14.984], [5.861, 4.263, 18.761], [6.842, 9.585, 20.502], [1.467, 5.875, 18.41], [5.674, 0.943, 18.921], [2.511, 8.305, 14.804], [5.563, 7.812, 18.99], [6.846, 2.591, 20.506], [9.72, 2.991, 14.271], [4.25, 8.518, 16.08], [1.594, 6.079, 20.508], [2.844, 2.579, 22.094], [6.798, 7.836, 22.461], [6.388, 9.539, 18.349], [0.301, 7.646, 18.786], [8.093, 9.582, 22.086], [4.314, 9.578, 20.7], [0.18, 0.833, 20.986], [8.094, 2.581, 22.09], [6.038, 2.287, 16.839], [8.094, 6.082, 22.093], [2.842, 6.077, 22.095], [0.179, 7.832, 20.987], [3.987, 7.829, 22.518], [6.088, 0.961, 15.278], [3.992, 4.327, 22.52], [7.548, 5.517, 16.622], [5.428, 7.829, 20.99], [3.997, 9.503, 17.826], [4.316, 6.079, 20.707], [7.324, 2.166, 18.357], [1.545, 7.829, 22.463], [0.183, 4.332, 20.99], [0.194, 4.345, 18.873], [2.376, 10.365, 18.58], [9.238, 0.829, 22.511], [9.565, 9.583, 20.694], [2.192, 0.788, 13.648], [3.986, 0.824, 22.513], [1.596, 2.589, 20.506], [1.328, 9.555, 17.241], [1.342, 4.502, 16.614], [4.246, 10.311, 14.946], [6.757, 6.305, 18.198], [5.433, 4.331, 20.994], [6.182, 9.696, 16.317], [0.717, 2.634, 17.857], [3.215, 3.349, 11.966], [4.318, 2.582, 20.706], [1.592, 9.58, 20.504], [9.242, 4.33, 22.514], [5.428, 0.829, 20.988], [5.536, 7.02, 16.666], [8.986, 6.775, 12.435], [1.549, 4.332, 22.468], [0.364, 1.54, 16.082], [9.566, 6.082, 20.704], [7.982, 8.102, 18.159], [4.377, 3.892, 13.42], [5.973, 4.755, 14.002], [8.14, 1.143, 15.266], [8.461, 2.792, 11.97], [8.476, 9.557, 13.957], [1.019, 10.04, 15.083], [10.248, 10.458, 13.474], [0.984, 0.537, 12.121]]}, "structure_after_r2SCAN": {"cell_angstrom": [10.5, 10.5, 28.0], "elements": "O O Si O O Si O Si Si O O O Si O O O O O O O O O O Si O O O O O Si Si O Si Si O O O O Si O O O O Si Si O Si Si Si O O Si Si O Si O O O Si O O O Si O Si O O Si O O O Si O O Hf O O O Hf O Hf O O O O O O Hf O O Hf O O O O O Hf O Hf O Hf O Hf O Hf Hf O Hf Hf Hf O Hf O O Hf O O Hf O Hf O Hf O O O O O O O O Hf Hf O Hf O O O O Hf O Hf O O O O Mg O O O Tm Tm O Mg", "tags": "101110010000011110111100011001100101111000100010100000101101001000011010121221211211122112111121122211222212222121212122112212211112111222211212111111111", "positions_angstrom": [[6.039, 9.15, 11.145], [4.267, 9.809, 9.088], [2.14, 2.888, 10.91], [4.17, 4.266, 15.926], [0.655, 2.636, 11.734], [1.011, 0.326, 7.041], [6.202, 9.382, 7.168], [9.558, 2.161, 15.424], [4.406, 6.244, 7.51], [1.91, 1.123, 5.94], [3.037, 5.492, 7.9], [6.726, 3.792, 5.48], [10.164, 8.204, 6.928], [1.26, 6.805, 10.188], [8.303, 7.407, 14.162], [2.001, 9.355, 10.787], [9.267, 2.863, 16.937], [7.624, 4.59, 7.898], [8.509, 8.947, 11.806], [3.266, 4.658, 18.484], [4.782, 2.14, 13.978], [4.402, 0.314, 12.108], [8.337, 10.475, 8.158], [10.288, 6.881, 9.47], [7.386, 8.302, 9.207], [1.855, 3.835, 9.633], [7.138, 6.834, 11.765], [5.408, 3.419, 7.762], [9.9, 5.67, 8.464], [3.858, 0.861, 13.53], [5.986, 0.079, 11.815], [10.489, 1.35, 7.746], [3.357, 1.663, 6.466], [1.679, 7.806, 11.385], [8.288, 2.269, 6.827], [9.949, 4.983, 12.426], [3.09, 7.327, 12.045], [0.517, 7.819, 12.492], [7.351, 8.189, 10.876], [9.252, 4.658, 5.976], [2.946, 2.609, 7.747], [0.332, 9.541, 6.315], [6.725, 0.18, 13.277], [2.288, 4.052, 8.076], [7.985, 3.82, 6.508], [8.599, 2.178, 9.462], [7.563, 2.524, 10.645], [4.647, 9.438, 7.547], [2.753, 10.312, 9.636], [0.233, 6.815, 6.293], [1.908, 10.267, 8.265], [6.268, 4.406, 8.751], [8.918, 1.454, 8.065], [4.84, 5.424, 6.144], [2.92, 5.273, 15.707], [10.433, 8.205, 8.542], [2.367, 1.262, 10.401], [6.597, 3.77, 10.197], [7.622, 9.087, 7.822], [9.112, 6.907, 10.464], [4.16, 0.255, 6.694], [5.475, 5.844, 8.718], [9.877, 3.403, 12.542], [4.175, 7.852, 7.3], [10.364, 5.351, 6.932], [8.543, 8.26, 6.769], [1.026, 4.237, 7.075], [3.423, 7.22, 13.605], [4.97, 7.463, 14.057], [4.233, 2.712, 5.55], [6.573, 1.284, 10.912], [5.255, 3.833, 6.165], [2.954, 6.67, 16.596], [7.104, 0.935, 22.188], [4.477, 3.402, 17.664], [7.107, 4.435, 22.198], [1.853, 0.933, 22.188], [0.636, 0.933, 18.59], [3.148, 9.676, 21.819], [9.82, 9.328, 15.785], [9.939, 9.37, 17.68], [9.874, 2.683, 20.428], [8.388, 0.415, 17.998], [3.011, 5.68, 14.114], [2.955, 1.907, 17.614], [9.546, 7.935, 22.24], [7.152, 6.182, 20.236], [6.722, 6.271, 14.72], [6.134, 4.341, 18.519], [7.149, 9.685, 20.23], [1.726, 5.967, 18.145], [5.938, 1.029, 18.654], [2.718, 8.361, 14.547], [5.826, 7.919, 18.724], [7.153, 2.691, 20.234], [9.863, 3.076, 14.137], [4.432, 8.57, 15.863], [1.901, 6.179, 20.236], [3.151, 2.679, 21.822], [7.105, 7.936, 22.189], [6.665, 9.631, 18.066], [0.577, 7.746, 18.55], [8.4, 9.682, 21.814], [4.621, 9.678, 20.428], [0.487, 0.933, 20.714], [8.401, 2.681, 21.818], [6.244, 2.422, 16.606], [8.401, 6.182, 21.821], [3.15, 6.177, 21.823], [0.486, 7.932, 20.715], [4.294, 7.929, 22.246], [6.213, 1.076, 15.072], [4.299, 4.427, 22.248], [7.74, 5.563, 16.354], [5.735, 7.929, 20.718], [4.256, 9.585, 17.591], [4.623, 6.179, 20.435], [7.559, 2.286, 18.104], [1.853, 7.929, 22.191], [0.49, 4.432, 20.718], [0.475, 4.434, 18.605], [2.659, 10.479, 18.32], [9.545, 0.929, 22.239], [9.872, 9.683, 20.423], [2.282, 0.876, 13.481], [4.293, 0.924, 22.241], [1.903, 2.689, 20.235], [1.606, 9.634, 17.012], [1.592, 4.547, 16.337], [4.338, 10.433, 14.827], [7.004, 6.401, 17.913], [5.74, 4.431, 20.722], [6.393, 9.77, 16.044], [0.982, 2.726, 17.566], [3.278, 3.369, 11.872], [4.626, 2.682, 20.435], [1.899, 9.68, 20.232], [9.549, 4.43, 22.242], [5.735, 0.929, 20.716], [5.743, 7.082, 16.415], [9.155, 6.812, 12.422], [1.856, 4.432, 22.196], [0.536, 1.572, 15.872], [9.873, 6.182, 20.432], [8.247, 8.189, 17.911], [4.544, 3.953, 13.201], [6.174, 4.746, 13.778], [8.289, 1.203, 15.108], [8.481, 2.82, 11.937], [8.576, 9.626, 13.886], [1.201, 10.05, 14.87], [10.341, 10.515, 13.347], [1.031, 0.565, 11.97]]}, "notes_on_the_results": {"known_limit": "Where our DFT code holds a lanthanide's 4f shell in the core, it uses pslibrary's PAW files with an added f projector. That projector was set by agreement with VASP, so a repeat in VASP isn't wholly independent. "}, "run_times": ["melt and quench of 2 cells with the learned potential PET-MAD, 64 runs (153 atoms): 1,889 to 3,567 s each on 4 vCPUs (AMD EPYC, Intel Xeon).", "r²SCAN relaxation in our DFT code, 128 runs (153 atoms): 100 to 646 s each on 16 vCPUs (AMD EPYC, Intel Xeon).", "HSE06 single point in our DFT code, 4 runs (153 atoms): 414 to 759 s each on 16 vCPUs (AMD EPYC)."]}